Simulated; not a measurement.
{"formula": "VRhGe", "space_group": "Pnma", "property": "Bader charges", "method": {"name": "r²SCAN, with Bader's analysis of the density", "program": "our DFT code", "known_error": "In our tests on over 100 crystals, our DFT code's and VASP's mean charges of an element differed by 0.01 e in the median, and by about 0.3 e at most, in perchlorates, where our DFT code's match a calculation with all the electrons."}, "notes": ["A Bader charge is not an oxidation state: in a salt it's usually smaller, and in an alloy it also counts how the atoms share the space.", "Our own script averages the atoms' charges, and gives any maximum of the density on a bond between two like atoms of a non-metal or metalloid to those atoms.", "Electrons between the atoms, as in an electride, count as an atom's unless the density has a maximum there.", "The remaining notes are on the crystal's structure and ground state.", "r²SCAN can give a metal moments that are too large, or that the real one lacks, and can choose the wrong order.", "r²SCAN's large moments on V made several metals' volumes over 5% too large in our tests."], "caution": "The crystal's structure or ground state is in some doubt; see the notes after the results.", "structure": {"cell": {"a": 6.022, "b": 3.979, "c": 7.308}, "sites": [["V", "4c", 0.0302, 0.25, 0.1962], ["Rh", "4c", 0.1552, 0.25, 0.5583], ["Ge", "4c", 0.2501, 0.25, 0.8824]], "relaxed_in": "r²SCAN", "starting_structure": "a calculated one from the Open Quantum Materials Database"}, "values": {"mean_charges_e": {"V": 1.13, "Rh": -0.89, "Ge": -0.24}, "mean_basin_volumes_Å3": {"V": 10.9, "Rh": 17.7, "Ge": 15.2}}, "ground_state": {"method": "r²SCAN", "program": "our DFT code", "energy_above_hull_meV_per_atom": 0, "magnetic_order": "antiferromagnetic"}, "notes_on_the_results": {"notes": ["The remaining notes are on the crystal's structure and ground state.", "Learned potentials relaxed some other structures of this formula and put them higher, and DFT didn't calculate them, so one may still be lower."]}, "run_times": {"this_property": ["Our DFT code, r²SCAN single point with Bader charges (12 atoms, 480 k-points, spin-polarised): 64 s on 16 vCPUs (AMD EPYC)."]}}